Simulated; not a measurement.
{"formula": "Ti3VC4", "space_group": "Cmmm", "property": "relaxed structure and formation energy", "method": {"name": "r²SCAN", "program": "dft", "known_error": "On alloys and other crystals with few anions or none in our tests, it missed measured formation enthalpies by 0.05 eV per atom and volumes by 1.5% on average. Its competing phases and elements may have used any of our builds. Put on one zero, their energies agreed within 0.13 meV per atom in nine of ten, but about one magnetic run in fifty ended in another state."}, "notes": ["A learned potential took the relaxation's first steps, and DFT finished it. No distortion of lower symmetry was looked for, except any that an order of spins or orbitals brings, so the crystal may be unstable against one.", "The hull is built from a list of measured and predicted phases of these elements, in the same method. Most of those were relaxed by a learned potential and then loosely by DFT, which in a few left the potential's cell as it was.", "In our tests the cohesive energies of 22 transition metals missed by 0.4 eV per atom on average, and a compound carries its elements' errors in proportion.", "The states at the Fermi level are averaged over about 0.1 eV.", "A label such as Ti1 counts that element's sites, in the structure's order.", "The formation energy is relative to ω-Ti (lower in r²SCAN than its usual form), bcc V and graphite.", "Our list of phases has no other structure of this formula, so none was compared."], "structure": {"cell": {"a": 6.057, "b": 8.547, "c": 3.025}, "sites": [["Ti", "2a", 0, 0, 0], ["Ti", "4f", 0.25, 0.25, 0.5], ["V", "2b", 0.5, 0, 0], ["C", "4h", 0.2564, 0, 0.5], ["C", "4i", 0, 0.2533, 0]], "relaxed_in": "r²SCAN", "before_relaxation": {"source": "a calculated one from the Alexandria database", "space_group": "Cmmm", "cell": {"a": 6.073, "b": 8.571, "c": 3.034}, "sites": [["Ti", "2a", 0, 0, 0], ["Ti", "4f", 0.25, 0.25, 0.5], ["V", "2b", 0.5, 0, 0], ["C", "4h", 0.256, 0, 0.5], ["C", "4i", 0, 0.2533, 0]]}}, "values": {"formation_energy_eV_per_atom": -0.873, "energy_above_hull_meV_per_atom": 14, "cohesive_energy_eV_per_atom": 7.02, "band_gap_eV": 0.0, "states_at_fermi_level_per_eV_per_atom": 0.29, "unenhanced_sommerfeld_coefficient_mJ_per_K2_per_mol_of_atoms": 0.68, "density_g_per_cm3": 5.14, "volume_Å3_per_atom": 9.79, "magnetic_order": "none", "dimensions_of_bonding": 3, "is_polar": false, "nearest_neighbours_Å": {"V–C": 2.11, "Ti–C": 2.14}, "neighbours": {"Ti1": "6 C at 2.17 Å, 10 Ti at 3.02 Å and 2 V at 3.03 Å [TiC₆ octahedron]", "Ti2": "6 C at 2.14 Å, 8 Ti (6 at 3.02 and 2 at 3.03 Å) and 4 V at 3.02 Å [TiC₆ octahedron]", "V": "6 C at 2.11 Å, 10 Ti (8 at 3.02 and 2 at 3.03 Å) and 2 V at 3.02 Å [VC₆ octahedron]", "C1": "2 V at 2.11 Å and 4 Ti (2 at 2.14 and 2 at 2.17 Å)", "C2": "1 V at 2.11 Å and 5 Ti (4 at 2.14 and 1 at 2.17 Å)"}, "lowest_mixture_of_other_formulas": [{"formula": "TiC", "space_group": "Fm-3m", "share_of_atoms": 0.75, "formation_energy_eV_per_atom": -0.98, "structure_is_from": "the Materials Project"}, {"formula": "V6C5", "space_group": "P3_112", "share_of_atoms": 0.229, "formation_energy_eV_per_atom": -0.662, "structure_is_from": "the Materials Project"}, {"formula": "C", "share_of_atoms": 0.021}], "energy_above_that_mixture_meV_per_atom": 14}, "notes_on_the_results": {"notes": ["Through its 6 C, Ti1 shares edges with 10 Ti and 2 V, and corners with 6 V. Through its 6 C, Ti2 shares edges with 8 Ti and 4 V, and corners with 6 Ti (Ti–C–Ti 178°). Through its 6 C, V shares edges with 10 Ti and 2 V, and corners with 6 Ti.", "The relaxed crystal is itself among the listed phases, one from Alexandria.", "No lower state came from starting with parallel or opposed spins."]}, "run_times": {"relaxation_and_ground_state": ["The learned potential PET-OMat, first guess at the structure, which DFT may not use (8 atoms): 8 s on 4 vCPUs (Intel Xeon).", "r²SCAN single point, 10 runs: from 5 s (8 atoms, 384 k-points, light settings) to 45 s (16 atoms, 216 k-points, spin-polarised, light settings) on 4 vCPUs (Intel Xeon), summing to 2.8 min.", "r²SCAN single point (8 atoms, 384 k-points, spin-polarised, light settings): 6 s on 16 vCPUs (AMD EPYC).", "r²SCAN relaxation, 2 runs (8 atoms): 9 s (432 k-points, 6 steps) and 37 s (1,024 k-points, 4 steps) on 4 vCPUs.", "r²SCAN single point with band energies (8 atoms, 600 k-points, bands at 454 k-points): 18 s on 4 vCPUs (Intel Xeon 6975P-C).", "Together these used 17 vCPU-minutes."]}}